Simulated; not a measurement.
{"formula": "HfCo4Ag", "space_group": "F-43m", "property": "plasma frequency and Fermi velocity", "method": {"name": "r²SCAN", "program": "The DFT code and BoltzTraP2 26.3.1", "known_error": "In our tests on 28 metals, its plasma frequencies missed the measured ones by 13% in the median and were mostly too high, most of all in the magnets Fe and FeSn, at 1.7 and 2.6 times the measured."}, "notes": ["BoltzTraP2 interpolated the bands from 220 irreducible k-points. The sums over the Fermi surface are at 300 K, without spin–orbit coupling. The plasma frequency is Drude's, unscreened. All electrons are taken to have one mean free path λ, which isn't calculated. Correlations that make electrons heavier are left out.", "These are the figures of the magnetic order that is given, and can change much with that order.", "The remaining notes are on the crystal's structure and ground state.", "r²SCAN puts the magnetic metals Cr, Fe and Co too low in energy beside many of their compounds, so one that has been made can seem unstable, most of all where that element is among its competing phases.", "r²SCAN can give a metal moments that are too large, or that the real one lacks, and can choose the wrong order."], "structure": {"cell": {"a": 6.829}, "sites": [["Hf", "4a", 0, 0, 0], ["Co", "16e", 0.6257, 0.6257, 0.6257], ["Ag", "4c", 0.25, 0.25, 0.25]], "relaxed_in": "r²SCAN", "starting_structure": "a calculated one from the Alexandria database"}, "values": {"plasma_frequency_eV": 4.08, "rms_fermi_velocity_1e5_m_per_s": 2.83, "resistivity_times_mean_free_path_1e-16_ohm_m2": 10.0, "spin_polarisation_of_current_percent": 38}, "ground_state": {"method": "r²SCAN", "program": "dft", "energy_above_hull_meV_per_atom": 90, "magnetic_order": "ferromagnetic"}, "notes_on_the_results": {"notes": ["The mean plasma frequency is 3.39 eV for the majority spin and 2.27 eV for the minority spin, which add in squares. In these sums the two spins have 0.26 and 0.80 states per eV and atom, with root-mean-square velocities of 4.76 and 1.81 × 10⁵ m/s. With one relaxation time, the current's spin polarisation is 38%, in favour of the majority spin."]}, "run_times": {"this_property": ["r²SCAN single point with band energies, 2 runs (6 atoms, 10×10×10 k-mesh, spin-polarised): 18 s (bands at 45 k-points) and 27 s (bands at 104 k-points) on 4 vCPUs (AMD EPYC).", "r²SCAN single point with band energies, 3 runs (6 atoms, 10×10×10 k-mesh, spin-polarised): from 15 s (bands at 220 k-points) to 24 s (bands at 320 k-points) on 16 vCPUs (AMD EPYC), summing to 57 s.", "BoltzTraP2, band interpolation and Boltzmann transport, 3 runs (6 atoms, 13 bands): from 12 s (45 irreducible k-points) to 14 s (220 irreducible k-points) on 4 vCPUs (AMD EPYC), summing to 39 s.", "Together these used 21 vCPU-minutes."]}}